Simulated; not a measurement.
{"formula": "Y6C3SeS2", "space_group": "C2/m", "property": "relaxed structure and formation energy", "method": {"name": "r²SCAN", "program": "dft", "known_error": "On compounds other than oxides and halides in our tests, it missed measured formation enthalpies by 0.06 eV per atom and volumes by 1.6% on average. Its competing phases and elements may have used any of our builds. Put on one zero, their energies agreed within 0.13 meV per atom in nine of ten, but about one magnetic run in fifty ended in another state."}, "notes": ["A learned potential took the relaxation's first steps, and DFT finished it. No distortion of lower symmetry was looked for, except any that an order of spins or orbitals brings, so the crystal may be unstable against one.", "The hull is built from a list of measured and predicted phases of these elements, in the same method. Most of those were relaxed by a learned potential and then loosely by DFT, which in a few left the potential's cell as it was.", "In our tests the cohesive energies of 22 transition metals missed by 0.4 eV per atom on average, and a compound carries its elements' errors in proportion.", "A label such as Y1 counts that element's sites, in the structure's order.", "The formation energy is relative to hcp Y (ferromagnetic in r²SCAN, unlike the real metal; the moments lower that metal by about 40 meV per Y atom), graphite, trigonal Se and orthorhombic S₈.", "Our list of phases has no other structure of this formula, so none was compared."], "caution": "Some of these results are doubtful; see the notes after them.", "structure": {"cell": {"a": 16.783, "b": 3.737, "c": 7.743, "beta": 106.1}, "sites": [["Y", "4i", 0.1588, 0, 0.1048], ["Y", "4i", 0.1773, 0, 0.5625], ["Y", "4i", 0.4907, 0, 0.777], ["C", "2a", 0, 0, 0], ["C", "4i", 0.3325, 0, 0.6681], ["Se", "2c", 0, 0, 0.5], ["S", "4i", 0.3332, 0, 0.1664]], "relaxed_in": "r²SCAN", "before_relaxation": {"source": "a calculated one from the Alexandria database", "space_group": "C2/m", "cell": {"a": 16.817, "b": 3.744, "c": 7.758, "beta": 106.19}, "sites": [["Y", "4i", 0.159, 0, 0.1043], ["Y", "4i", 0.1773, 0, 0.5628], ["Y", "4i", 0.4907, 0, 0.7769], ["C", "2a", 0, 0, 0], ["C", "4i", 0.3326, 0, 0.6682], ["Se", "2c", 0, 0, 0.5], ["S", "4i", 0.3333, 0, 0.1667]]}}, "values": {"formation_energy_eV_per_atom": -1.492, "energy_above_hull_meV_per_atom": 5, "cohesive_energy_eV_per_atom": 6.16, "band_gap_eV": 0.12, "gap_is_direct": false, "least_direct_gap_eV": 0.35, "density_g_per_cm3": 5.07, "volume_Å3_per_atom": 19.44, "magnetic_order": "none", "dimensions_of_bonding": 3, "is_polar": false, "nearest_neighbours_Å": {"Y–C": 2.5, "Y–S": 2.83, "Y–Se": 2.88}, "neighbours": {"Y1": "3 C (2 at 2.54 and 1 at 2.56 Å), 3 S (1 at 2.83 and 2 at 2.84 Å) and 3 Y (2 at 3.45 and 1 at 3.47 Å) [YC₃S₃ octahedron, angles 82 to 95°]", "Y2": "3 C (1 at 2.50 and 2 at 2.56 Å), 2 S at 2.85 Å, 1 Se at 2.88 Å and 3 Y (2 at 3.42 and 1 at 3.47 Å) [YC₃S₂Se octahedron, angles 81 to 95°]", "Y3": "3 C (2 at 2.52 and 1 at 2.55 Å), 1 S at 2.86 Å, 2 Se at 2.88 Å and 3 Y (1 at 3.38 and 2 at 3.45 Å) [YC₃SSe₂ octahedron, angles 81 to 96°]", "C1 and C2": "6 Y at 2.50 to 2.56 Å", "Se": "6 Y at 2.88 Å", "S": "6 Y at 2.83 to 2.86 Å"}, "lowest_mixture_of_other_formulas": [{"formula": "Y2CS", "space_group": "R-3m", "share_of_atoms": 0.667, "formation_energy_eV_per_atom": -1.54, "structure_is_from": "Alexandria"}, {"formula": "Y2CSe", "space_group": "R-3m", "share_of_atoms": 0.333, "formation_energy_eV_per_atom": -1.41, "structure_is_from": "Alexandria"}], "energy_above_that_mixture_meV_per_atom": 5}, "notes_on_the_results": {"notes": ["With a gap as narrow as this crystal's, r²SCAN can put the wrong valley lowest, as it does in Ge.", "Through its 3 C and 3 S, Y1 shares edges with 12 Y, and corners with 6 Y (Y–C/S–Y 179 to 180°). Through its 3 C, 1 Se and 2 S, Y2 shares edges with 12 Y, and corners with 6 Y (Y–C/S/Se–Y 179 to 180°). Through its 3 C, 2 Se and 1 S, Y3 shares edges with 12 Y, and corners with 6 Y (Y–C/S/Se–Y 179 to 180°).", "No moments survive from a start with parallel spins.", "The band gap is indirect, from Γ to the zone-boundary point k = (1, 0, 0). The least direct gap lies at a point near k = (0.49, 0, 0.02). Here k is in the reciprocal axes of the conventional cell.", "In r²SCAN, a gap as narrow as this crystal's is often half the real one, or less."]}, "run_times": {"relaxation_and_ground_state": ["The learned potential PET-MAD, first guess at the structure, which DFT may not use (12 atoms): 10 s on 4 vCPUs (Intel Xeon).", "r²SCAN single point (12 atoms, 36 k-points, spin-polarised): 10 s on 4 vCPUs (AMD EPYC).", "r²SCAN relaxation (12 atoms, 96 k-points, 5 steps): 7 s on 16 vCPUs (AMD EPYC).", "r²SCAN single point, 4 runs (12 atoms): from 8 s (60 k-points, light settings) to 24 s (192 k-points) on 4 vCPUs (AMD EPYC), summing to 62 s.", "r²SCAN single point with band energies, 2 runs (12 atoms, 96 k-points): 6 s (bands at 178 k-points) and 6 s (bands at 55 k-points) on 16 vCPUs (AMD EPYC).", "Together these used 11 vCPU-minutes."]}}